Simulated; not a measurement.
{"material": "amorphous Ta₆₇La₃₃ oxide", "nominal_atomic_percent": {"La": 10.41, "O": 68.45, "Ta": 21.14}, "how_its_cells_were_made": "The learned potential PET-MAD-S 1.6 cooled 6 melts of about 102 atoms (starting temperature 4300 to 4500 K) at 95 to 99 K/ps, with its pressure corrected to DFT's, to 45% of their starting temperature, and then to 300 K in a few ps. VASP, in r²SCAN+rVV10 without spin, then relaxed each glass's atoms and volume at 0 K. Springs kept the hot anions from pairing. So fast a quench leaves more disorder than a real glass has, and the composition may really crystallise or unmix.", "cell": "Number 3 of 6. One cell's values scatter about the glass's.", "atoms_in_the_cell": {"La": 11, "O": 69, "Ta": 21}, "structure": {"method": "A learned potential's quench, last relaxed in r²SCAN+rVV10 by our DFT code.", "cubic_cell_side_angstrom": 11.247, "positions_angstrom": {"La": [[1.5, 10.88, 2.5], [10.87, 4.17, 7.53], [8.73, 4.65, 4.27], [4.25, 1.86, 11.14], [5.98, 7.16, 6.7], [0.07, 8.09, 8.25], [10.67, 0.64, 10.4], [6.04, 9.61, 10.31], [2.13, 4.24, 2.74], [6.39, 6.03, 0.93], [2.42, 1.36, 7.65]], "O": [[1.71, 6.11, 4.3], [9.25, 3.86, 6.26], [10.1, 9.81, 6.99], [4.53, 5.71, 2.45], [6.44, 9.2, 8.02], [1.25, 2.02, 2.46], [0.14, 9.56, 4.86], [2.91, 10.34, 7.16], [0.62, 8.04, 2.65], [4.52, 6.08, 10.31], [8.16, 7.57, 2.11], [9.12, 8.52, 9.18], [8.68, 4.79, 1.66], [10.12, 6.05, 8.78], [8.71, 2.38, 3.33], [5.68, 3.95, 10.83], [0.87, 10.34, 9.27], [5.49, 8.34, 1.23], [6.46, 1.69, 4.66], [0.44, 6.76, 6.3], [10.35, 7.8, 0.39], [7.96, 10.07, 0.46], [6.58, 4.07, 3.16], [4.12, 5.85, 7.88], [10.97, 3.94, 3.49], [8.27, 7.36, 7.27], [6.42, 3.09, 8.23], [6.26, 0.86, 10.01], [5.2, 10.54, 5.5], [4.23, 6.37, 5.29], [9.81, 7.18, 4.42], [2.18, 9.13, 0.86], [6.92, 0.95, 7.03], [3.8, 3.83, 4.28], [6.68, 5.73, 8.4], [10.16, 2.14, 0.96], [2.26, 0.23, 4.84], [7.51, 2.46, 0.89], [6.17, 4.35, 5.77], [7.25, 7.43, 10.49], [6.6, 0.14, 2.85], [3.78, 3.25, 9.07], [6.95, 6.57, 4.42], [8.2, 4.96, 10.31], [7.73, 9.21, 5.67], [0.9, 2.63, 9.35], [1.49, 5.87, 0.88], [2.35, 8.39, 5.16], [0.07, 1.17, 6.72], [8.5, 11.04, 8.8], [4.74, 10.87, 0.76], [1.81, 0.36, 0.19], [9.05, 9.65, 3.2], [4.96, 2.2, 2.09], [2.52, 3.45, 0.48], [1.8, 5.47, 9.37], [4.23, 2.12, 6.48], [3.83, 8.7, 9.79], [1.9, 4.47, 6.63], [3.52, 0.16, 9.51], [2.43, 7.52, 7.61], [10.83, 0.62, 3.81], [1.5, 7.86, 10.13], [6.46, 9.2, 3.69], [8.96, 2.35, 9.68], [8.7, 0.27, 5.36], [3.67, 9.82, 3.25], [10.79, 4.3, 11.04], [10.68, 10.43, 1.06]], "Ta": [[8.29, 6.56, 9.16], [5.18, 4.48, 9.16], [6.9, 10.92, 4.78], [2.46, 6.13, 6.17], [10.52, 11.17, 5.6], [9.26, 9.21, 1.35], [1.31, 4.09, 10.51], [7.49, 1.44, 8.84], [0.51, 7.71, 4.54], [10.6, 2.24, 2.82], [5.95, 2.55, 6.33], [8.95, 3.69, 0.24], [8.13, 8.04, 3.94], [8.31, 9.36, 7.66], [6.72, 2.19, 2.58], [2.4, 10.15, 10.34], [5.1, 5.06, 4.09], [3.16, 6.95, 9.32], [3.26, 10.08, 5.4], [5.23, 9.84, 2.25], [0.93, 7.62, 0.78]]}}, "density": {"method": "The volume that VASP's r²SCAN+rVV10 gave after the learned potential's quench.", "known_error": "It was 4% from the measured density (root mean square) in 45 oxide glasses and dense films.", "g_per_cm3": 7.51}, "thermal_conductivity": {"method": "Calculated by the harmonic theory of Allen and Feldman, in r²SCAN+rVV10 without spin, by our plane-wave PAW DFT code. That relaxed the cell's atoms again at its volume, to 0.003 eV/Å, and found its force constants by perturbation theory, at 500 eV and Γ. They were interpolated to 4×4×4 wavevectors, with the long-ranged forces of the Born charges. A mode's diffusivity sums its couplings to the others by the heat flux, and we gave that sum's delta function a Gaussian's standard deviation of 1 meV, which is four spacings of the lower half of the modes. The modes have Bose–Einstein statistics, and the structure is frozen at every temperature. Anharmonicity, the long free paths of sound waves, any electrons' heat and a film's interfaces are left out.", "known_error": "It usually reads low, and it failed its check on films. For about 55 bulk oxide glasses at room temperature, it gave a median 0.8 of the measured value, and 0.65 to 1.1 for eight in ten. About a quarter of those were measured as diffusivities, which we multiplied by our own heat capacities. For 19 oxide and nitride films the median was 0.8 too, but that range was 0.5 to 1.6, and it predicted the changes between one laboratory's films no better than assuming none. In–Zn and In–Ga–Zn oxides read 0.45 to 0.75, and no oxide of Hf or Zr could be checked. Other temperatures are nearly unchecked, and the cold values can be much lower still, as Si₃N₄'s was at 100 K.", "at_300_k_w_per_m_k": 0.675, "along_x_y_and_z_at_300_k_w_per_m_k": [0.686, 0.663, 0.675], "by_temperature_w_per_m_k": {"100 K": 0.371, "150 K": 0.485, "200 K": 0.569, "250 K": 0.63, "300 K": 0.675, "400 K": 0.732, "500 K": 0.764, "600 K": 0.784}}, "dielectric_response": {"method": "Perturbation theory in r²SCAN+rVV10 by our DFT code, on a shifted 2×2×2 mesh, with the ions' part from the harmonic modes at Γ. One soft mode can dominate that part in a cell.", "known_error": "These weren't themselves checked against measurements. In 356 oxide cells both constants were a median 2% above those of a method in VASP, whose static constant erred by about 25% against measured oxides. That one was 1.6 to 1.8 times too high for five of nine films with much La or Zr, and only 0.4 to 0.6 of the four highest measured constants, those of Nb₂O₅, SrTa₂O₆, LaLuO₃ and a bismuth borate.", "electronic_dielectric_constant": 4.24, "static_dielectric_constant": 20.5, "mean_born_charges_e": {"La": 4.39, "O": -2.41, "Ta": 5.63}}, "run_times": ["r²SCAN+rVV10 relaxation, perturbation theory with a field and Allen–Feldman sums in our DFT code (101 atoms): 629 s on 16 vCPUs (AMD EPYC)."]}